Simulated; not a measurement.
{"formula": "Nb5Ge3", "space_group": "I4/mcm", "property": "core-level shift in X-ray photoemission", "of": {"line": "Nb 3d", "reference": "niobium, in space group 229"}, "method": {"name": "r²SCAN without spin–orbit coupling, with a core electron lifted to the Fermi level on one atom in a supercell of 48 atoms, and the valence electrons relaxed (ΔSCF). Our own script subtracts the reference crystal's result", "program": "VASP 6.6.1", "known_error": "In our tests on 43 lines of metals it missed the measured shifts by 0.3 eV on average, and Pd's and Pt's in intermetallics were about 0.6 too high."}, "notes": ["The sites of Nb are numbered as the structure lists them, and a value without a site is the mean over its atoms.", "A positive shift is a higher binding energy than the reference's. The initial-state part is from the level's depth in the ground state, and the screening part is positive where the hole is screened less well than in the reference. Satellites, vibrations and surfaces are left out.", "The level's depth is from the crystal's own cell, and the screening part from two runs of the supercell with the same settings, with the hole and without. There the hole's atom is a species of its own, and the others may have softer PAW files.", "The reference was calculated at its measured structure."], "caution": "The crystal's structure or ground state is in some doubt; see the notes after the results.", "values": {"binding_energy_from_the_fermi_level_eV": 203.01, "binding_energy_shift_eV": 0.71, "initial_state_part_eV": 0.77, "screening_part_eV": -0.06, "binding_energy_from_the_fermi_level_by_site_eV": {"Nb1": 202.75, "Nb2": 203.08}, "binding_energy_shift_by_site_eV": {"Nb1": 0.45, "Nb2": 0.78}, "initial_state_part_by_site_eV": {"Nb1": 0.41, "Nb2": 0.87}, "screening_part_by_site_eV": {"Nb1": 0.05, "Nb2": -0.09}, "counted_from": "the Fermi level", "reference_counted_from": "the Fermi level"}, "structure": {"cell": {"a": 10.188, "c": 5.138}, "sites": [["Nb", "4b", 0, 0.5, 0.25], ["Nb", "16k", 0.0758, 0.2222, 0], ["Ge", "4a", 0, 0, 0.25], ["Ge", "8h", 0.1654, 0.6654, 0]], "relaxed_in": "r²SCAN", "starting_structure": "a calculated one from the Materials Project"}, "ground_state": {"method": "r²SCAN", "program": "our DFT code", "energy_above_hull_meV_per_atom": 13, "magnetic_order": "none"}, "notes_on_the_results": {"notes": ["The remaining notes are on the crystal's structure and ground state.", "The crystal lies 13 meV per atom above another structure of this formula, one from Alexandria in space group I4/mcm too but with its atoms arranged differently."]}, "run_times": {"this_property": ["VASP, r²SCAN ground state with its core levels, 2 runs: 19 s (1 atom, 23×23×23 k-mesh) and 3.7 min (16 atoms, 320 k-points) on 16 vCPUs (AMD EPYC).", "VASP, r²SCAN ΔSCF core-level binding energy from a ground state and a core-hole run, 3 runs: from 7.2 min (27 atoms, 4×4×4 k-mesh) to 19 min (48 atoms, 3×3×3 k-mesh) on 16 vCPUs, summing to 36 min.", "Together these used 11 vCPU-hours.", "Its runs, timed or not, include those on its reference."]}}